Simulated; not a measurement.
{"formula": "Cs2NaRhI6", "space_group": "Fm-3m", "property": "band gap", "method": {"name": "HSE06, without phonons or spin–orbit coupling, but for the values that name the coupling", "program": "dft", "known_error": "In our tests on 13 compounds of Ru, Rh or Os without moments, to which it gave under 2.3 eV, HSE06's gap was always wider than the measured one, by 0.35 eV on average."}, "notes": ["The change that spin–orbit coupling makes to the gap is from HSE06 made self-consistent with it."], "structure": {"cell": {"a": 11.565}, "sites": [["Cs", "8c", 0.25, 0.25, 0.25], ["Na", "4a", 0, 0, 0], ["Rh", "4b", 0.5, 0.5, 0.5], ["I", "24e", 0.2673, 0, 0]], "relaxed_in": "r²SCAN+rVV10", "starting_structure": "a calculated one from the Alexandria database"}, "values": {"band_gap_eV": 1.42, "gap_type": "indirect", "valence_top_at": "Γ", "conduction_bottom_at": "X", "least_direct_gap_eV": 1.45, "least_direct_gap_at": "X", "band_gap_with_spin_orbit_eV": 1.25, "least_direct_gap_with_spin_orbit_eV": 1.4}, "ground_state": {"method": "r²SCAN+rVV10", "program": "dft", "energy_above_hull_meV_per_atom": 50, "band_gap_eV": 0.83, "band_gap_with_spin_orbit_eV": 0.68, "magnetic_order": "none"}, "run_times": {"this_property": ["HSE06 single point, 2 runs (10 atoms): 10 s (2×2×2 k-mesh) and 27 s (4×4×4 k-mesh) on 16 vCPUs (Intel Xeon).", "HSE06+SOC single point (10 atoms, 2×2×2 k-mesh): 42 s on 16 vCPUs (Intel Xeon).", "Together these used 21 vCPU-minutes."]}}